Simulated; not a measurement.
{"formula": "CaAu6Zn2", "space_group": "P6/mmm", "property": "Mössbauer parameters", "of": {"nucleus": "197Au"}, "method": {"name": "r²SCAN", "program": "dft", "known_error": "Those of linear gold(I) were 11 to 38% too small, and those of square-planar gold(III) up to 1.9 mm/s off, most of all where the measured one is near zero."}, "notes": ["Spin–orbit coupling is left out, which can move the gradients at and beside Au. In our tests it moved some heavy elements' by next to nothing, and Bi's in Bi₂Se₃ by over half.", "The line was fitted to shifts from −1.47 to +2.45 mm/s, so one outside that range may be further off."], "structure": {"cell": {"a": 5.568, "c": 7.07}, "sites": [["Ca", "1a", 0, 0, 0], ["Au", "6i", 0.5, 0, 0.2063], ["Zn", "2d", "1/3", "2/3", 0.5]], "relaxed_in": "r²SCAN", "starting_structure": "a calculated one from the Alexandria database"}, "values": {"sites": {"Au": {"isomer_shift_mm_per_s": null, "quadrupole_splitting_mm_per_s": -2.45, "Vzz_1e21_V_per_m2": -22.8, "asymmetry": 0.25, "Vzz_axis": "at right angles to c"}}}, "ground_state": {"method": "r²SCAN", "program": "dft", "energy_above_hull_meV_per_atom": 100, "magnetic_order": "none"}, "notes_on_the_results": {"notes": ["The parameters are for atoms at rest. Velocities are for the γ ray of 77.3 keV. The splitting has the sign of eQVzz, for the ground level's tabulated quadrupole moment Q of +547 mb (Stone, IAEA, INDC(NDS)-0833, 2021).", "At Au the isomer shift comes out as +2.88 mm/s.", "By Löwdin's projections in the DFT code, Au's d orbitals hold 9.74 electrons, and dxy + dx²−y² − (dxz + dyz)/2 − dz² is +0.04, with z along the axis of Vzz. These counts move charge from anions to cations, so they compare only between sites with like neighbours, and to about 0.03 electron. A positive imbalance makes Vzz more positive, but uneven p orbitals, which aren't counted, often outweigh it.", "The isomer shift is against a source in Pt, from the density at the nucleus by a straight line that is fitted to the measured shifts of 12 sites. It misses those by nearly a fifth of their range, so the shift isn't given as a value."]}, "run_times": {"this_property": ["r²SCAN single point with electric field gradients (9 atoms, 2,700 k-points): 88 s on 4 vCPUs (Intel Xeon).", "r²SCAN single point with electric field gradients on a coarser k-mesh as a check (9 atoms, 1,296 k-points): 51 s on 4 vCPUs (Intel Xeon).", "r²SCAN single point (9 atoms, 567 k-points): 43 s on 4 vCPUs (Intel Xeon).", "Together these used 12 vCPU-minutes."]}}